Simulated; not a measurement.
{"formula": "ScW4Mo5", "space_group": "P4/mmm", "property": "Bader charges", "method": {"name": "r²SCAN, with Bader's analysis of the density", "program": "our DFT code", "known_error": "In our tests on over 100 crystals, our DFT code's and VASP's mean charges of an element differed by 0.01 e in the median, and by about 0.3 e at most, in perchlorates, where our DFT code's match a calculation with all the electrons."}, "notes": ["Sites are numbered by element in the order of the structure's list, and are given only where an element's atoms differ by 0.05 e or more.", "A Bader charge is not an oxidation state: in a salt it's usually smaller, and in an alloy it also counts how the atoms share the space.", "Our own script averages the atoms' charges, and gives any maximum of the density on a bond between two like atoms of a non-metal or metalloid to those atoms.", "Electrons between the atoms, as in an electride, count as an atom's unless the density has a maximum there.", "The values leave out spin–orbit coupling."], "structure": {"cell": {"a": 3.17, "c": 16.129}, "sites": [["Sc", "1a", 0, 0, 0], ["W", "2g", 0, 0, 0.2048], ["W", "2g", 0, 0, 0.4019], ["Mo", "1d", 0.5, 0.5, 0.5], ["Mo", "2h", 0.5, 0.5, 0.1142], ["Mo", "2h", 0.5, 0.5, 0.3058]], "relaxed_in": "r²SCAN", "starting_structure": "a calculated one from the Alexandria database"}, "values": {"mean_charges_e": {"Sc": 1.32, "W": -0.07, "Mo": -0.2}, "charges_of_unlike_sites_e": {"Mo1": 0.09, "Mo2": -0.63, "Mo3": 0.08}, "mean_basin_volumes_Å3": {"Sc": 10.9, "W": 16.6, "Mo": 16.9}}, "ground_state": {"method": "r²SCAN", "program": "our DFT code", "energy_above_hull_meV_per_atom": 42, "magnetic_order": "none"}, "run_times": {"this_property": ["Our DFT code, r²SCAN single point with Bader charges (10 atoms, 512 k-points): 41 s on 4 vCPUs (AMD EPYC)."]}}